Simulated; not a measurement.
{"formula": "HfTiCo2Cu2Al2", "space_group": "P-4m2", "property": "magnetic ground state among collinear orders", "method": {"name": "r²SCAN", "program": "dft", "known_error": "On metals of V to Ni other than oxides and halides in our tests, it told rightly whether a magnet has a net moment or is an antiferromagnet in 82 of 96, made strong magnets' net moments 14% too large on average, and gave moments to 13 of 22 that have no magnetic order. Its competing phases and elements may have used any of our builds. Put on one zero, their energies agreed within 0.13 meV per atom in nine of ten, but about one magnetic run in fifty ended in another state."}, "notes": ["The moments are spins alone, and a site's is that within a sphere whose radius is about 0.4 of its atom's shortest bond.", "The values with spin–orbit coupling rest on a further run, with no atom moved and the spins started along c. All the others leave it out.", "r²SCAN puts the magnetic metals Cr, Fe and Co too low in energy beside many of their compounds, so one that has been made can seem unstable, most of all where that element is among its competing phases.", "Plain r²SCAN's moments in the antiferromagnetic metals that we tested were about right where the measured ones are large, but 1 to 2 μB too high where those are about 2 μB or less. Plain r²SCAN also gives moments, small or large, to many metals that have no magnetic order."], "caution": "Some of these results are doubtful; see the notes after them.", "values": {"magnetic_order": "antiferromagnetic", "kind_of_order_is_decided_in_this_method": true, "net_moment_μB_per_formula_unit": 0.0, "site_moments_μB": {"Ti": [0.13, -0.13, 0.0], "Co": [1.36, -1.36]}, "with_spin_orbit": {"sizes_of_spin_moments_μB": {"Co": 1.35}}, "without_it_on_the_same_k_points": {"sizes_of_spin_moments_μB": {"Co": 1.36}}, "list_of_orders": [{"order": "the ground state's order (spins opposed in half of the Co–Co pairs at 4.16 Å, half at 4.25 Å and all at 6.05 Å)", "energy_meV_per_magnetic_atom": -77}, {"order": "spins opposed in half of the Co–Co pairs at 4.16 Å, half at 4.25 Å and none at 6.05 Å", "energy_meV_per_magnetic_atom": -54}, {"order": "spins opposed in half of the Co–Co pairs at 4.16 Å, all at 4.25 Å and all at 6.05 Å", "energy_meV_per_magnetic_atom": -45}, {"order": "spins opposed in half of the Co–Co pairs at 4.16 Å, all at 4.25 Å and none at 6.05 Å", "energy_meV_per_magnetic_atom": -33}, {"order": "spins opposed in all of the Co–Co pairs at 4.16 Å, none at 4.25 Å and none at 6.05 Å", "energy_meV_per_magnetic_atom": -28}, {"order": "parallel spins", "energy_meV_per_magnetic_atom": 0}]}, "structure": {"cell": {"a": 4.245, "c": 6.052}, "sites": [["Hf", "1a", 0, 0, 0], ["Ti", "1c", 0.5, 0.5, 0.5], ["Co", "2g", 0, 0.5, 0.2633], ["Cu", "2g", 0, 0.5, 0.7372], ["Al", "1b", 0.5, 0.5, 0], ["Al", "1d", 0, 0, 0.5]], "relaxed_in": "r²SCAN", "starting_structure": "a calculated one from the Open Quantum Materials Database"}, "ground_state": {"method": "r²SCAN", "program": "dft", "energy_above_hull_meV_per_atom": 77}, "notes_on_the_results": {"notes": ["By their coarse meshes of k-points, the list's energies can be several meV off.", "Spins are opposed in half of the Co–Co pairs at 4.15 Å and in half at 4.25 Å.", "This is the lowest state found from ten collinear starts. The list's distances and energies, per Co, are from rougher runs with fewer k-points, on the structure relaxed from parallel spins. With the two compared states relaxed and with the full k-points, this state lies 72 meV per Co below parallel spins. The list leaves out further states, from −31 up."]}}